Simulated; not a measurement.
{"property": "adsorption energy", "adsorbate": "H2O", "adsorbate_name": "water", "adsorbate_formula": "H2O", "surface": "a free sheet of graphene", "series": ["Adsorption of the hydrides of C, N, O and F on a free sheet of graphene, changing the element", "Adsorption of water and the alcohols, ROH, on a free sheet of graphene, changing the group R", "Adsorption of OHx on a free sheet of graphene, changing the number of H", "Adsorption of oxidants on a free sheet of graphene, changing the oxidant", "Adsorption of H2O on layered materials, changing the material"], "definition": "The energy of the slab with one adsorbate, less those of the relaxed clean slab and the free adsorbate, so that a negative one means binding. It has no zero-point, thermal or spin–orbit term.", "method": "Plane-wave PAW DFT, with a dipole correction and Gaussian smearing of 0.2 eV, extrapolated to none. r²SCAN+rVV10 relaxed the slabs at a cutoff of 570 eV with a shifted 3×3 mesh. rev-vdW-DF2 and RPBE-D3 are self-consistent single points on those structures, at 510 eV. D3 is the dftd3 library's, with zero damping for RPBE. The free adsorbate is in a box, at Γ with 0.01 eV of smearing. The DFT code's cutoffs are the middle of a smooth edge, and its single points have its search for lower electronic states. The slab's runs have no spin.", "slab": "The sheet has the bulk crystal's lattice, and one atom is held so that it can't drift. Its cell has 50 C, and one adsorbate on one side, which is 0.77 per nm².", "search": "The learned potential PET-MAD with D3 and another learned potential proposed poses from 208 starts and 24 further moves. DFT took a few steps in 10 trials, and went on to relax 4. The search was for the whole molecule, and didn't look for its reactions, whose products may lie much lower. Starts were put in contact, so a barrier may lie between the gas and a structure here.", "known_errors": "Against 9 measured energies of hydrocarbons, N₂ and CO on graphite or graphene, r²SCAN+rVV10 passed our check. It missed them by 0.01 eV on average (3% of their mean), and changes between like cases by 0.02 eV (7%). The other methods' errors in the energies were 6% in rev-vdW-DF2 and 6% in RPBE-D3. In 76 adsorptions of molecules on silicon and, less often, its oxide and nitride, mostly weak ones, the mean differences from our values corrected to CCSD(T) were 8% (0.05 eV) for r²SCAN+rVV10, 10% for rev-vdW-DF2, 12% for ωB97M-V, 15% for RPBE-D3 and 17% for HSE06-D3. In 70 random cases, two searches that were at least as thorough as this one differed by over 0.05 eV in five (by up to 1.2 eV, or about 50%), and in a sixth only one of them found a minimum with the molecule whole. So a lower structure is missed in a few per cent or more. In 25 cases, 1.3 to 2 times the area moved the energy by 0.02 eV on average (1%), and 0.19 at most. In 27 cases on nine crystalline faces, a slab half as thick again moved it by 0.01 eV on average (1%) and 0.08 at most, but on rutile TiO₂(110) the thickness moved it by up to 0.3 eV (12%).", "adsorption_energy_eV": {"r²SCAN+rVV10": -0.13, "rev-vdW-DF2": -0.11, "RPBE-D3": -0.13}, "agreement": "The 3 functionals agree on the sign. They span 0.02 eV, or 15% of r²SCAN+rVV10's value.", "in_r²SCAN+rVV10": {"geometry": {"about": "A bond here is a distance within 0.4 Å of the sum of two covalent radii, or 0.3 Å with H.", "binding": "No atom of it is within bonding distance of the surface, and it has no ordinary hydrogen bond.", "pair_that_comes_nearest_to_a_bond_ang": {"adsorbate H to surface C": 2.51}, "height_of_its_lowest_O_over_the_outermost_C_ang": 3.11, "its_most_changed_bonds_free_and_adsorbed_ang": {"O–H": [[0.96, 0.962], [0.96, 0.961]]}, "largest_move_in_the_slab_but_for_H_ang": {"C": 0.03}, "shortest_distance_to_its_periodic_images_ang": 11.62}, "parts_of_the_energy_eV": {"straining_the_slab": 0.0, "straining_the_adsorbate": 0.0, "joining_the_two_in_those_shapes": -0.13}, "rVV10's_term_within_the_whole_eV": -0.06, "bader_charges_e": {"net_on_the_adsorbate's_atoms": -0.01}, "dipole_of_the_free_adsorbate_debye": 1.84, "work_function_clean_and_covered_eV": [4.27, 4.26], "vibrations": {"about": "Harmonic and unscaled. The slab is fixed. Modes against the surface are rough, and those under 100 cm⁻¹ aren't listed.", "free_per_cm": [3914, 3808, 1639], "adsorbed_per_cm": [3888, 3779, 1630, 152], "change_of_zero_point_energy_on_adsorption_eV": 0.02}, "structure": {"about": "In Å, from the slab's nearest atom, with z along the outward normal.", "cell_ang": [[12.274, 0.0, 0.0], [-6.137, 10.629, 0.0], [0.0, 0.0, 17.0]], "adsorbate": ["O 0.36 1.23 3.12", "H 0.04 0.64 2.43", "H -0.25 1.11 3.85"], "nearest_atoms_of_the_slab": ["C 0.00 0.00 0.00", "C 1.23 0.71 0.00", "C -1.23 0.71 0.00", "C 1.23 2.13 -0.01", "C -1.23 2.13 0.00", "C 0.00 -1.42 0.01", "C 0.00 2.83 -0.01", "C 2.46 0.00 0.00", "C -2.46 0.00 0.01", "C 1.23 -2.13 0.01", "C -1.23 -2.13 0.01"]}}, "orbital_levels_from_the_vacuum_eV": {"about": "An empty level within 1.2 eV of the vacuum is left out.", "r²SCAN+rVV10": {"free_adsorbate": {"highest_filled": -7.59}}}, "runs_below": "They are those on the slab with its adsorbate, and any that ran out of memory. The references' had like inputs, and are left out with their warnings. The first steps were stopped after six on purpose, which the DFT code can call a failure.", "run_times": ["relaxations with a learned potential, and not DFT (53 atoms): 11 s on one shared H100.", "search for poses with the learned potential PET-MAD-S 1.6.0 and D3 (53 atoms): 474 s on 16 vCPUs (AMD EPYC).", "r²SCAN+rVV10 first steps from several poses in the DFT code, 3 runs (53 atoms): 168 to 345 s each on 8 vCPUs (AMD EPYC).", "r²SCAN+rVV10 relaxation, 4 runs (53 atoms): 46 to 74 s each on 8 vCPUs (AMD EPYC).", "r²SCAN+rVV10 forces at displaced structures, for vibrations, in the DFT code (53 atoms): 511 s on 8 vCPUs (AMD EPYC).", "r²SCAN+rVV10 single point, 4 runs (53 atoms): 38 to 66 s each on 8 vCPUs (AMD EPYC).", "rev-vdW-DF2 and RPBE single points (53 atoms): 35 s on 8 vCPUs (AMD EPYC)."]}